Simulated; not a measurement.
{"formula": "TaW", "space_group": "Imma", "property": "phonon-limited electrical resistivity", "method": {"name": "Harmonic phonons and their coupling to the electrons by linear response in r²SCAN, without spin–orbit coupling, and then the Boltzmann equation, whose result our own script scales to the converged plasma energy", "program": "dft", "known_error": "In our tests it gave 0.35 to 1.6 times the measured resistivities of 37 compounds, and typically 0.85 times."}, "notes": ["Its metals are perfectly ordered here, and a real alloy of them may not be. The resistivity is the ordered model's. Scattering by disorder is left out, and can far outweigh the phonons', so the disordered alloy's may be many times higher.", "The mesh of phonons stands for a supercell 11 Å wide. The electrons' smearing of 0.4 eV, with which the phonons were calculated, can hide a weak charge-density wave. For the sums over the Fermi surface, the phonons and their coupling were interpolated onto a much denser mesh.", "The resistivity that is given without an axis is the inverse of the conductivity's mean over directions, the mean free path is a mean too, and the plasma energy a root mean square.", "Spin–orbit coupling is left out, which may matter with Ta and W.", "In our tests on 20 superconductors, λ in r²SCAN was typically 1.5 times the value inferred from experiment."], "caution": "Some of these results are doubtful; see the notes after them.", "values": {"resistivity_300K_microohm_cm": 8.3, "resistivity_by_axis_300K_microohm_cm": {"a": 7.0, "b": 7.8, "c": 11}, "resistivity_rise_300K_percent_per_K": 0.36, "resistivity_77K_microohm_cm": 1.2, "resistivity_of_8nm_wire_along_best_of_three_axes_300K_microohm_cm": 16, "current_weighted_mean_free_path_300K_nm": 11, "drude_lifetime_300K_fs": 13, "electronic_thermal_conductivity_by_wiedemann_franz_300K_W_per_m_K": 89, "plasma_energy_eV": 6.6, "plasma_energy_by_axis_eV": {"a": 7.2, "b": 7.0, "c": 5.7}, "root_mean_square_fermi_speed_1e6_m_per_s": 0.66, "states_of_both_spins_at_fermi_level_per_eV_per_atom": 0.65, "electron_phonon_coupling_lambda": 0.34, "transport_electron_phonon_coupling": 0.32, "phonon_energy_below_which_half_of_the_transport_coupling_lies_meV": 18, "phonon_energy_below_which_half_of_the_resistivity_at_77K_lies_meV": 18}, "structure": {"cell": {"a": 3.219, "b": 4.527, "c": 9.244}, "sites": [["Ta", "4e", 0, 0.25, 0.12], ["W", "4e", 0, 0.25, 0.6306]], "relaxed_in": "r²SCAN", "starting_structure": "a calculated one from the Open Quantum Materials Database"}, "ground_state": {"method": "r²SCAN", "program": "dft", "energy_above_hull_meV_per_atom": 0, "magnetic_order": "none"}, "notes_on_the_results": {"notes": ["In μΩ cm, the resistivity is 1207 times the transport coupling, λ_tr, over the square of the plasma energy in eV, times 0.96 for how fully 300 K excites the phonons, and times 0.98 for the rest: the current favours the states that scatter least, and the bands change within kT of the Fermi level. The rise with temperature and the value at 77 K are by Ziman's formula, which at 77 K lay 10 to 80% above the full Boltzmann equation in our tests.", "The wire is a square one along a, the best of three directions at right angles, whose walls scatter every electron diffusely. Wires in other directions may differ: in our two tests on cubic metals, they gave up to 7% more in NiAl, and about twice as much in ReO₃.", "The mean free path isn't scaled to the converged plasma energy, and its convergence with the mesh for the Fermi surface wasn't checked. With an eighth of the points on the mesh for the Fermi surface, the resistivity comes out within 1%, and the wire's differs by under 1%. The full mesh's density of states is within 3% of the converged one. The phonons' own mesh wasn't refined. At q = (0, 0.5, 0.5) and q = (0.5, 0, 0.5) in the reciprocal axes of the cell that is given, where a distortion would double the primitive cell, the phonons are merely interpolated, so an instability there could be missed."]}, "run_times": {"this_property": ["r²SCAN single point (4 atoms, 128 k-points): 6 s on 4 vCPUs (AMD EPYC).", "r²SCAN relaxation (4 atoms, 512 k-points, 5 steps): 13 s on 4 vCPUs (AMD EPYC).", "r²SCAN relaxation (4 atoms, 3,087 k-points, 5 steps): 16 s on 16 vCPUs (AMD EPYC).", "r²SCAN DFPT electron–phonon coupling with its ground state, Boltzmann resistivity and Eliashberg equations (4 atoms, 432 k-points, 16-point q-mesh, 8,192-point fine k- and q-mesh): 40 min on 16 vCPUs (AMD EPYC).", "Together these used 11 vCPU-hours."]}}